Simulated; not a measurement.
{"formula": "SbO2", "space_group": "C2/c", "property": "lattice thermal conductivity", "of": {"temperature_K": 300}, "method": {"name": "the phonons' Boltzmann equation with three-phonon, four-phonon and isotope scattering, and wave-like tunnelling between branches, on forces from r²SCAN", "program": "The DFT code, phono3py 4.13 and FourPhonon 1.3, with our own scripts for the force constants", "known_error": "In our test of r²SCAN near 300 K on 44 crystals that are bonded in three dimensions, it lay typically 13% above single crystals' measured values and 50% above polycrystals', and one in ten was off by a factor of 2."}, "notes": ["The conductivity is a mean over directions, for the perfect lattice as it is at 0 K, whether or not that survives to this temperature.", "The force constants were fitted to the forces in 118 randomly displaced supercells, with Born charges found by perturbation theory with r²SCAN.", "The strongest bonds set the cubic forces' share, which says little of a loosely held atom.", "The carriers' medians are weighted by the heat that each mode carries, and that of the free path needn't be the product of the other two. These medians follow whichever modes still carry the heat, so more scattering can raise them.", "Branches are counted from the lowest at each wavevector.", "The phonons' mesh has 990 wavevectors, and a listed mode's share of the heat is that of all its equivalent wavevectors together. The modes nearest Γ also stand for the longer waves that the mesh misses, so their shares, and those of the lowest frequencies, depend on the mesh.", "Tunnelling between branches is in the conductivity, and is left out of the shares of the heat and of the medians.", "The grains' walls are taken to scatter every phonon. The values by axis within one grain have the bulk crystal's tunnelling.", "An element's sites are numbered in the order in which the structure lists them.", "Wavevectors q are in the reciprocal axes of the conventional cell.", "The values leave out spin–orbit coupling.", "The remaining notes are on the crystal's structure and ground state.", "The gap in r²SCAN is typically 20 to 30% too narrow, by our tests."], "structure": {"cell": {"a": 12.127, "b": 4.864, "c": 5.406, "beta": 104.21}, "sites": [["Sb", "4c", 0.25, 0.25, 0], ["Sb", "4e", 0, 0.2124, 0.25], ["O", "8f", 0.0938, 0.0876, 0.9657], ["O", "8f", 0.1924, 0.4483, 0.6761]], "relaxed_in": "r²SCAN", "starting_structure": "a measured one from the Crystallography Open Database"}, "values": {"conductivity_W_per_m_K": 10, "conductivity_by_axis_W_per_m_K": {"a": 11, "b": 9.1, "c": 12}, "principal_conductivities_W_per_m_K": [8.1, 9.1, 13], "isotopically_pure_conductivity_W_per_m_K": 10, "conductivity_in_100_nm_grains_W_per_m_K": 5.8, "conductivity_by_axis_within_one_100_nm_grain_W_per_m_K": {"a": 6.6, "b": 4.7, "c": 6.9}, "frequency_below_which_heat_is_carried_in_100_nm_grains_cm-1": {"50%": 100, "90%": 270}, "percent_of_heat_by_the_lowest_three_branches_in_100_nm_grains": 50, "lattice_thermal_diffusivity_mm2_per_s": 4.1, "isochoric_heat_capacity_MJ_per_m3_K": 2.45, "heat_carriers": {"median_free_path_nm": 74, "median_speed_km_per_s": 3.0, "median_lifetime_ps": 22, "percent_of_heat_capacity_that_carries_half_the_heat": 0.7}, "frequency_below_which_heat_is_carried_cm-1": {"50%": 57, "90%": 191}, "percent_of_heat_by_frequency_cm-1": {"0 to 50": 42, "50 to 100": 28, "100 to 150": 14, "150 to 200": 7, "200 to 250": 2, "250 to 300": 2, "over 300": 5}, "percent_of_heat_by_branch": {"1": 23, "2": 24, "3": 22, "4": 6, "5": 6, "6": 3, "7 to 36": 16}, "modes_that_carry_the_most_heat": [{"branch": 3, "at": "q = (0, 1/11, 0)", "equivalent_wavevectors": 2, "frequency_cm-1": 33, "speed_km_per_s": 5.2, "lifetime_ps": 150, "percent_of_heat": 4.2}, {"branch": 1, "at": "q = (1/5, 1/11, 0)", "equivalent_wavevectors": 4, "frequency_cm-1": 27, "speed_km_per_s": 3.5, "lifetime_ps": 110, "percent_of_heat": 2.3}, {"branch": 3, "at": "q = (1/5, 0, 0)", "equivalent_wavevectors": 2, "frequency_cm-1": 34, "speed_km_per_s": 6.3, "lifetime_ps": 59, "percent_of_heat": 2.0}, {"branch": 3, "at": "q = (0, 0, 1/9)", "equivalent_wavevectors": 2, "frequency_cm-1": 38, "speed_km_per_s": 5.8, "lifetime_ps": 52, "percent_of_heat": 2.0}, {"branch": 2, "at": "q = (0, 0, 1/9)", "equivalent_wavevectors": 2, "frequency_cm-1": 28, "speed_km_per_s": 3.8, "lifetime_ps": 120, "percent_of_heat": 2.0}, {"branch": 3, "at": "q = (1/5, 1/11, 0)", "equivalent_wavevectors": 4, "frequency_cm-1": 44, "speed_km_per_s": 5.0, "lifetime_ps": 43, "percent_of_heat": 1.8}, {"branch": 2, "at": "q = (0, 1/11, 0)", "equivalent_wavevectors": 2, "frequency_cm-1": 24, "speed_km_per_s": 3.7, "lifetime_ps": 130, "percent_of_heat": 1.8}, {"branch": 3, "at": "q = (0, 1/11, 1/9)", "equivalent_wavevectors": 4, "frequency_cm-1": 53, "speed_km_per_s": 5.0, "lifetime_ps": 37, "percent_of_heat": 1.6}], "heat_capacity_weighted_anharmonic_linewidth_percent_of_frequency": 1.4, "cubic_forces_at_classical_thermal_displacements_percent_of_harmonic": 13, "four_phonon_percent_of_heat_carrying_phonons_scattering": 5, "tunnelling_percent_of_conductivity": 3}, "ground_state": {"method": "r²SCAN", "program": "dft", "energy_above_hull_meV_per_atom": 0, "magnetic_order": "none"}, "notes_on_the_results": {"notes": ["The direction of the lowest principal value lies 35° from the normal to b and c.", "The conductivity would be 6% higher without four-phonon scattering, and unchanged in the relaxation-time approximation.", "Our own correction for the longest sound waves, which phono3py's mesh samples poorly, gives 14% of the conductivity.", "Tunnelling isn't calculated again for the mean values without four-phonon scattering, with one isotope of each element and in grains, but is held at 0.30 W/(m K).", "By the fitted force constants, the lowest optical mode at Γ is 88 cm⁻¹, moving the atoms mostly along c, with 87% of its kinetic energy on Sb (56% on Sb2 and 31% on Sb1) and 13% on O (12% on O2); and the lowest mode of the waves that double the cell, at the zone-boundary point q = (1, 0, 0), is 52 cm⁻¹, with 83% of its kinetic energy on Sb (50% on Sb2 and 33% on Sb1) and 17% on O (12% on O2).", "A separate calculation of its harmonic spectrum, by frozen waves, found no imaginary mode at its own wavevectors."]}, "run_times": {"this_property": ["Drawing of randomly displaced supercells: 2 s on 4 vCPUs (AMD EPYC).", "r²SCAN single point, 48 runs: from 6 s to 15 s (both of those: 60 atoms, 6 k-points) on 16 vCPUs (AMD EPYC), summing to 7.8 min.", "r²SCAN single point, 74 runs: from 11 s (36 atoms, 6 k-points) to 41 s (48 atoms, 2×2×2 k-mesh) on 4 vCPUs (AMD EPYC), summing to 30 min.", "r²SCAN DFPT permittivity and Born charges with their ground state (12 atoms, 100 k-points, further k-points of its own for the field's response): 13 s on 16 vCPUs (AMD EPYC).", "phono3py and FourPhonon, phonon Boltzmann transport with three-phonon scattering and randomly sampled four-phonon processes, after a fit of force constants to given forces (12 atoms, 990 three-phonon q-points): 8.3 min on 16 vCPUs (AMD EPYC).", "Together these used 6.4 vCPU-hours."]}}